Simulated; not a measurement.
{"formula": "Ba3ZnON2", "space_group": "P4/mmm", "property": "point defect", "of": {"defect": "C on N's site"}, "method": {"name": "HSE06 supercell at one k-point, with the atoms held where r²SCAN left them after a search in PBEsol, and corrected for its size", "program": "VASP 6.6.1, with our DFT code for the band gap and the permittivities, and pydefect 0.10.1 for the correction"}, "notes": ["Charges from +1 to −1 were calculated, in a supercell of 56 atoms whose images lie 11.6 Å apart. There, at one mean-value k-point, away from Γ, VASP relaxed ten defect structures with PBEsol, and then, with r²SCAN, the best at each charge that the defect held. A relaxation stops, often at its first step in the second functional, once it is predicted to gain under 4 meV more in the first or 8 meV in the second, and that gain is counted. One that runs out of steps may have up to 50 meV left. The size correction (after Kumagai and Oba) uses a static permittivity of 53 to 56 by axis.", "Each charge's spin was chosen at a k-point that splits degenerate levels, and in PBEsol unless another came close there, so a higher one may be the true one. Only the nearest neighbours are listed, so longer bonds may be left out."], "values": {"host_band_gap_eV": 1.29, "stable_charges": [1, 0, -1], "transition_levels": [{"charges": "+1/0", "above_valence_band_eV": 0.47, "below_conduction_band_eV": 0.82}, {"charges": "0/-1", "above_valence_band_eV": 0.82, "below_conduction_band_eV": 0.47}]}, "structure": {"cell": {"a": 4.107, "c": 9.167}, "sites": [["Ba", "1a", 0, 0, 0], ["Ba", "2h", 0.5, 0.5, 0.2818], ["Zn", "1b", 0, 0, 0.5], ["O", "1c", 0.5, 0.5, 0], ["N", "2g", 0, 0, 0.3011]], "relaxed_in": "r²SCAN", "starting_structure": "a calculated one from the Materials Project"}, "ground_state": {"method": "r²SCAN", "program": "our DFT code", "energy_above_hull_meV_per_atom": 9, "magnetic_order": "none"}, "notes_on_the_results": {"notes": ["VASP then ran HSE06 on three of the defect's structures and on the perfect cell, with the atoms held. Those are the states that were stable in r²SCAN or might become so, and the hybrid hasn't tested any other charge. The valence-band top is the perfect cell's highest level, moved by r²SCAN's step from its k-point to the true top, and the gap of 1.3 eV is HSE06's by our DFT code.", "As the Fermi level rises through the gap, the defect's charge goes from +1 to 0, then −1. (+1/0) lies 0.47 eV above the valence-band top and 0.82 eV below the conduction-band bottom. (0/−1) lies 0.82 eV above the valence-band top and 0.47 eV below the conduction-band bottom.", "Counting from the valence-band top, the study from r²SCAN's energies, in the same gap, has (+1/0) at 0.57 eV; (0/−1) at 0.82 eV.", "At a charge of −1, it has 1 Zn at 1.83 Å, where N had 1 Zn at 1.82 Å, and lies 0.3 Å off the site. At a charge of 0, with one unpaired electron and 59% of the atoms' spin on one C, it has 1 Zn at 1.86 Å, where N had 1 Zn at 1.82 Å. At a charge of +1, with two unpaired electrons and 54% of the atoms' spin on one C, it has 1 Zn at 1.87 Å, where N had 1 Zn at 1.82 Å.", "The remaining notes are on the crystal's structure and ground state.", "At its size, the gap in r²SCAN is typically 20 to 40% too narrow, by our tests, and can be under half the real one."], "on_the_method": {"known_error": "Only two deep acceptors' levels were checked, which were 0.06 and 0.13 eV deeper than measured."}}, "run_times": {"this_property": ["Our DFT code, r²SCAN single point (7 atoms, 64 k-points): 7 s on 4 vCPUs (Intel Xeon).", "Our DFT code, HSE06 single point with band energies (7 atoms, 147 k-points, bands at 2 k-points): 57 s on 16 vCPUs (Intel Xeon).", "Our DFT code, r²SCAN single point with band energies (7 atoms, 128 k-points, bands at 4 k-points): 9 s on 4 vCPUs (Intel Xeon).", "Our DFT code, r²SCAN DFPT Γ-point phonons, permittivity and Born charges with their ground state (7 atoms, 256 k-points, further k-points of its own for the field's response): 50 s on 16 vCPUs (AMD EPYC).", "Our DFT code, r²SCAN DFPT Γ-point phonons with their ground state (7 atoms, 968 k-points): 51 s on 16 vCPUs (AMD EPYC).", "pydefect, finite-size charge corrections, 13 runs: 2 to 3 s each on 4 vCPUs, summing to 27 s.", "Its runs, timed or not, include those on the perfect crystal, and the semilocal search for the defect's structures."]}}